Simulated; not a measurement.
{"property": "XPS core-level shifts at a defect", "host": "silicon", "formula": "Si", "space_group": "Fd-3m", "defect": "Al on a site of Si next to As on a site of Si", "symbol": "Al_Si–As_Si(0)", "charge": 0, "series": ["Core-level shifts of Al in silicon", "Core-level shifts of As in silicon", "Core-level shifts of the host's atoms around a guest on a site of Si next to As on a site of Si in silicon"], "method": "Every value is calculated by DFT, and not measured, in the plane-wave PAW program VASP 6.6.1. The cell has 216 sites, on a lattice from r²SCAN in our DFT code, with one mean-value k-point, a cutoff of 320 eV and the PAW files Al_GW, As_GW and Si_GW. The start is the lowest state of this charge in an earlier search of many sites, shapes and spins, in r²SCAN and HSE06. Its relaxation is in the meta-GGA r²SCAN, as a closed shell. That state's bonds, charges and core levels are used to choose at most three atoms, within 5.5 Å of the defect. On that structure, r²SCAN, the screened hybrid HSE06 and the GGA PBEsol give each one's binding energy as the difference of two total energies (ΔSCF), without and with a whole core hole. Its electron leaves the cell, the valence electrons relax, and the atoms and the other core electrons are held. The hole has no spin, and there is no spin–orbit coupling. Such an energy holds a constant of the PAW file, so only its shift is given, from a reference in the same supercell. Our own code aligns each cell with the perfect one by its far atoms' core levels, and takes out the potential of a charged defect's images, as Kumagai and Oba's point charges (Phys. Rev. B 89, 195205) in the crystal's calculated static permittivity. The warm-ups start from neutral atoms' density, which in a charged cell draws a harmless warning from VASP's mixer (BRMIX).", "definitions": "A positive shift is to a higher binding energy. It's that between two peaks of one sample, with one Fermi level, in the limit of few defects. A defect that moves the Fermi level also moves all the peaks together, which isn't counted. A charged defect's own potential is counted, with no screening by free carriers or by a nearby defect of the other sign. The initial-state part is from the Kohn–Sham core level in the ground state, and the screening part is the rest, which is negative where the electrons screen the hole better than at the reference. The final state is the one that an SCF with a closed shell reached, and there are no satellites, widths or intensities. Few atoms lie beside a dilute defect, so a shift doesn't show that its peak could be seen. A small v is a vacancy.", "lab_check": "This method missed its lab check, whose mark was a mean miss of 25%. On 36 shifts of a host's atom with one or two known bonds changed, r²SCAN's mean miss was 0.63 eV, or 56% of the measured shifts' mean size (59% in HSE06 and 52% in PBEsol). Of the 34 that were measured at 0.3 eV or more, it gave 33 the right sign and 1 almost no shift, but it gave the smaller shift of Si–H in silicon the wrong sign. All are lines of O, C, Si, Ge or As, so no metal's line was checked, and none was measured at a lone defect in a bulk crystal. They are of the same bond at a surface, at an interface or in a film, where its strain, screening and charge differ. Our shift was too large in 13 of the 14 where our defect was charged (mostly O–H), and too small in 15 of the 22 where it was neutral. On 6 shifts between two forms of a guest, mostly in heavily doped or implanted samples, r²SCAN's mean miss was 2.55 eV (89%), with every sign right. Most of that miss is from two shifts in SiO₂ between forms of opposite charge, which it made about 2.5 times too large.", "known_error": "In our tests in r²SCAN, a cell about twice as large moved 35 shifts at 16 charged defects by a mean 0.02 eV (1.5% of their mean size) and at most 0.08, and 12 shifts at 6 neutral ones by a mean 0.04 eV (6%) and at most 0.15, at a deep defect in silicon. A cutoff of 600 eV with harder PAW files for the light elements moved 20 shifts by a mean 0.01 eV (0.7%). Like atoms' core levels in the perfect cells differ by up to 0.04 eV, and mostly by under 0.01, so a shift of under 0.1 eV means little. Searching 61 defects again, with three times the random moves, found a lower state at 7 of their 183 stable charges (4%).", "notes": ["With one k-point, atoms that should be alike beside a deep defect in silicon can differ in their places and shifts, and the most shifted of them is the one given. ", "In our tests on a few gas molecules, the frozen core of this PAW file for Al put two Al 2p shifts a mean 0.15 eV (12%) off all-electron ΔSCF's in PySCF.", "This PAW file for As freezes the shallow 3d shell that holds the hole, which can put its shifts off, above all beside O or F. ", "In our tests on a few gas molecules, the frozen core of this PAW file for Si made Si 2p shifts about 10% larger than all-electron ΔSCF's in PySCF with bonds to F or Cl, and about 20% with bonds to O."], "lines": [{"line": "Al 2p", "atom": "Al1", "which": "the defect's own Al", "neighbours_in_r²SCAN": "3 Si at 2.41 Å and 1 As at 2.48 Å", "against": "the line of Al_Si(-1) in the same crystal", "shift_eV": {"r²SCAN": 0.82, "HSE06": 0.83, "PBEsol": 0.75}, "agreement_between_methods": "The three methods agree on the sign. They span 0.08 eV, or 10% of their mean size.", "parts_in_r²SCAN_eV": {"initial_state": 0.78, "screening": 0.04}, "alignment_and_images_included_in_r²SCAN_eV": 0.22, "reference_sites_in_r²SCAN": [{"neighbours": "4 Si at 2.41 to 2.42 Å"}]}, {"line": "As 3d", "atom": "As2", "which": "the defect's own As", "neighbours_in_r²SCAN": "3 Si at 2.40 Å and 1 Al at 2.48 Å", "against": "the line of As_Si(+1) in the same crystal", "shift_eV": {"r²SCAN": -0.68, "HSE06": -0.69, "PBEsol": -0.63}, "agreement_between_methods": "The three methods agree on the sign. They span 0.06 eV, or 9% of their mean size.", "parts_in_r²SCAN_eV": {"initial_state": -0.74, "screening": 0.06}, "alignment_and_images_included_in_r²SCAN_eV": -0.22, "reference_sites_in_r²SCAN": [{"neighbours": "4 Si at 2.42 Å"}]}, {"line": "Si 2p", "atom": "Si6", "which": "the Si whose bonds the defect changes most, or one of several such, which is on or near a site of its own, 2.4 Å from the nearest part of the defect", "neighbours_in_r²SCAN": "3 Si at 2.34 to 2.35 Å and 1 Al at 2.41 Å", "against": "the line of Si in the perfect crystal", "shift_eV": {"r²SCAN": -0.54, "HSE06": -0.54, "PBEsol": -0.48}, "agreement_between_methods": "The three methods agree on the sign. They span 0.06 eV, or 12% of their mean size.", "parts_in_r²SCAN_eV": {"initial_state": -0.55, "screening": 0.01}, "alignment_and_images_included_in_r²SCAN_eV": 0.0, "reference_sites_in_r²SCAN": [{"neighbours": "4 Si at 2.36 Å"}]}], "structure_in_r²SCAN": {"shape": "One Al lies on a 4-fold site of Si, with 3 Si at 2.41 Å and 1 As at 2.48 Å. One As lies on a 4-fold site of Si, with 3 Si at 2.40 Å and 1 Al at 2.48 Å. Those two atoms are 2.48 Å apart.", "largest_force_eV_per_Å": 0.02, "triplet_above_the_closed_shell_at_this_structure_and_k_point_eV": 1.07, "nearest_and_most_shifted_atoms": {"columns": "atom, x, y and z (Å from the defect's middle), and initial-state shift (eV; Al 2p, As 3d and Si 2p) from its own site in the perfect crystal, or for one of the defect's own atoms from its reference", "rows": ["Al1 -0.715 0.716 0.715 +0.78", "As2 0.715 -0.716 -0.715 -0.74", "Si3 2.087 -2.089 0.694 +0.50", "Si4 -0.694 -2.089 -2.087 +0.50", "Si5 2.089 0.694 -2.089 +0.49", "Si6 0.736 2.075 2.078 -0.55", "Si7 -2.077 2.075 -0.736 -0.55", "Si8 -2.076 -0.738 2.077 -0.53", "Si9 -3.408 0.663 3.408 -0.09", "Si10 -3.409 3.409 0.662 -0.09", "Si11 -0.661 3.409 3.409 -0.09", "Si12 0.696 -3.427 -3.425 +0.08", "Si13 3.426 -3.427 -0.696 +0.08", "Si14 3.427 -0.696 -3.426 +0.07", "Si15 0.666 2.044 -3.405 +0.08", "Si16 -2.045 -0.667 -3.405 +0.08"]}, "references": {"Al_Si(-1)": "One Al lies on a 4-fold site of Si, with 4 Si at 2.41 to 2.42 Å.", "As_Si(+1)": "One As lies on a 4-fold site of Si, with 4 Si at 2.42 Å."}, "primitive_cell_Å": ["0.0000 2.7221 -2.7221", "-2.7221 -2.7221 0.0000", "0.0000 2.7221 2.7221"], "supercell_matrix": [[-3, -6, -3], [-3, 0, 3], [-3, 0, -3]], "nearest_image_Å": 16.3}, "run_times": ["r²SCAN relaxation in VASP, with core levels and a triplet's single point, 2 runs (216 atoms): 602 to 609 s each on 16 vCPUs (AMD EPYC, Intel Xeon).", "r²SCAN relaxation of the perfect cell in VASP, with core levels and Bader charges (216 atoms): 466 s on 16 vCPUs (AMD EPYC).", "r²SCAN relaxation in VASP, with core levels, a triplet's single point and Bader charges (216 atoms): 805 s on 16 vCPUs (AMD EPYC).", "r²SCAN single point in VASP, and its Bader charges in critic2 (216 atoms): 447 s on 16 vCPUs (Intel Xeon).", "r²SCAN single points without a core hole and with each, in VASP, from a semilocal warm-up, 4 runs (216 atoms): 481 to 1,477 s each on 16 vCPUs (AMD EPYC, Intel Xeon).", "HSE06 single point without a core hole, in VASP, from a semilocal warm-up, 4 runs (216 atoms): 891 to 1,414 s each on 16 vCPUs (AMD EPYC, Intel Xeon).", "HSE06 single point with a core hole, in VASP, from a semilocal warm-up, 6 runs (216 atoms): 752 to 1,409 s each on 16 vCPUs (AMD EPYC, Intel Xeon).", "PBEsol single points without a core hole and with each, in VASP, from a semilocal warm-up, 4 runs (216 atoms): 225 to 817 s each on 16 vCPUs (AMD EPYC).", "PBEsol single point without a core hole, in VASP, from a semilocal warm-up (216 atoms): 156 s on 16 vCPUs (AMD EPYC)."]}